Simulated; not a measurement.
{"formula": "PbCdInCl5", "space_group": "C2/c", "property": "Bader charges", "method": {"name": "r²SCAN+rVV10, with Bader's analysis of the density", "program": "our DFT code", "known_error": "In our tests on over 100 crystals, our DFT code's and VASP's mean charges of an element differed by 0.01 e in the median, and by about 0.3 e at most, in perchlorates, where our DFT code's match a calculation with all the electrons."}, "notes": ["A Bader charge is not an oxidation state: in a salt it's usually smaller, and in an alloy it also counts how the atoms share the space.", "Our own script averages the atoms' charges, and gives any maximum of the density on a bond between two like atoms of a non-metal or metalloid to those atoms.", "The values leave out spin–orbit coupling.", "The remaining notes are on the crystal's structure and ground state.", "Without spin–orbit coupling, the gap in r²SCAN+rVV10 of a halide of Tl or Pb is typically about 10% too narrow.", "With spin–orbit coupling a gap in r²SCAN+rVV10 is usually too narrow, so it needn't be nearer the real one than the gap without."], "values": {"mean_charges_e": {"Pb": 1.35, "Cd": 1.18, "In": 0.82, "Cl": -0.67}, "mean_basin_volumes_Å3": {"Pb": 24.4, "Cd": 20.1, "In": 32.6, "Cl": 34.2}}, "structure": {"cell": {"a": 8.947, "b": 12.307, "c": 9.785, "beta": 111.81}, "sites": [["Pb", "4a", 0, 0, 0], ["Cd", "4e", 0, 0.3242, 0.25], ["In", "4e", 0, 0.6533, 0.25], ["Cl", "4e", 0, 0.8877, 0.25], ["Cl", "8f", 0.1382, 0.2082, 0.1258], ["Cl", "8f", 0.1796, 0.4264, 0.4674]], "relaxed_in": "r²SCAN+rVV10", "starting_structure": "a calculated one from the Alexandria database"}, "ground_state": {"method": "r²SCAN+rVV10", "program": "our DFT code", "energy_above_hull_meV_per_atom": 99, "magnetic_order": "none"}, "run_times": {"this_property": ["Our DFT code, r²SCAN+rVV10 single point with Bader charges (16 atoms, 84 k-points): 29 s on 16 vCPUs (Intel Xeon)."]}}